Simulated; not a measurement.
{"formula": "WTe2", "space_group": "P-6m2", "property": "band gap", "method": {"name": "HSE06, without phonons or spin–orbit coupling, but for the values that name the coupling", "program": "dft", "known_error": "In our tests on 150 semiconductors to which it gave 1 to 4 eV, HSE06 missed the measured gap by 0.3 eV on average, and was up to about 1 eV too narrow in ionic ones."}, "notes": ["HSE06's band edges were sought on its k-mesh, at points where the ground state's bands lie at or near their edges, and where its own levels pointed to a narrower gap. So a place that symmetry doesn't fix is usually taken from those bands, and is only rough.", "The change that spin–orbit coupling makes to the gap is from HSE06 made self-consistent with it.", "In our tests on 16 gaps under 4 eV, HSE06 with the coupling was 0.2 eV narrower than measured on average, and it can be 1 eV narrower in an ionic crystal.", "Coordinates of k are in the reciprocal axes of the conventional cell."], "caution": "The crystal's structure or ground state is in some doubt; see the notes after the results.", "values": {"band_gap_eV": 1.31, "gap_type": "indirect", "valence_top_at": "H", "conduction_bottom_at": "near k = (0.2, 0.19, 0)", "least_direct_gap_eV": 1.39, "least_direct_gap_at": "H", "band_gap_with_spin_orbit_eV": 0.97, "least_direct_gap_with_spin_orbit_eV": 1.03}, "measured": ["Measured on WTe2 (1T' monolayer, Pmn21): band gap 0.06 eV (monolayer, film, doped, ARPES).", "Measured on Te2W (6-layer polytype, Pmn21): band gap 0.03 eV (film, doped, 2 layers, 10 K, ARPES)."], "structure": {"cell": {"a": 3.538, "c": 22.061}, "sites": [["W", "1a", 0, 0, 0], ["W", "2h", "1/3", "2/3", 0.3222], ["Te", "2g", 0, 0, 0.2406], ["Te", "2g", 0, 0, 0.4038], ["Te", "2h", "1/3", "2/3", 0.0816]], "relaxed_in": "r²SCAN+rVV10", "starting_structure": "a calculated one from the Alexandria database"}, "ground_state": {"method": "r²SCAN+rVV10", "program": "dft", "energy_above_hull_meV_per_atom": 42, "band_gap_eV": 1.02, "band_gap_with_spin_orbit_eV": 0.77, "magnetic_order": "none"}, "notes_on_the_results": {"notes": ["The remaining notes are on the crystal's structure and ground state.", "The crystal lies 42 meV per atom above another structure of this formula, one from the Materials Project in space group Pmn2_1."]}, "run_times": {"this_property": ["HSE06 single point with band energies, 2 runs (9 atoms): 20 s (25 k-points, bands at 2 k-points) and 61 s (128 k-points, bands at 3 k-points) on 16 vCPUs (AMD EPYC).", "HSE06+SOC single point with band energies (9 atoms, 25 k-points, bands at 2 k-points): 2.4 min on 16 vCPUs (AMD EPYC).", "Together these used 59 vCPU-minutes."]}}